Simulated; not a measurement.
{"material": "AuIn₂ on GaN(000-1)", "family": "contacts to nitride semiconductors", "design": {"semiconductor": "GaN", "face": "(000-1)", "contact": "AuIn2"}, "name": "AuIn₂ on GaN(000-1)", "semiconductor": "GaN", "semiconductor_face": "(000-1)", "contact": "AuIn2", "contact_structure": "relaxed from COD 9009001", "contact_space_group": "Fm-3m", "spin": "none, so any magnetic order is left out", "terminating_element": null, "segregated_element": null, "method": "Periodic cells of alternating semiconductor and contact, each with two interfaces and its own orientation of the contact, which takes the strain. The learned potential PET-MAD chose each cell's endings and arrangement. Our DFT code then relaxed all but the semiconductor's middle in r²SCAN (PAW, 480 eV). A barrier joins r²SCAN's Fermi level to the bulk's HSE06 band edges through the electrostatic potential in that middle, with spin–orbit coupling in the valence edge. It is the named face's, and the interface energy is the mean of that face's and the opposite one's. The interface energy is against the bulk semiconductor and the strained contact, whose strain energy is the learned potential's, at the chemical potentials given, which are in the middle of any range that is left free, and against the pure element for any added atoms. That with no reservoir has each cell at the potentials that favour it least, of those that the two crystals allow. A relaxation has settled once its forces are under 0.12 eV/Å and the next step promises under 0.03 eV, or once they are under 0.35 eV/Å and two steps have gained under 0.03 eV.", "check_against_measurements": {"summary": "This method failed its comparison with measurements on such contacts. Against published electron barriers of 13 contacts on GaN and AlN, it was 1.16 eV off (root mean square), though studies of n-type and p-type layers differ by more than that among themselves. Within one study, the difference between two contacts was 1.00 eV off, which is worse than the 0.42 eV of predicting none. AlGaN₂, BN, most compounds and interface energies are unchecked. That comparison came before the search was made to favour stoichiometric faces, and a rerun of most of its cases was still worse than predicting none. The calculated gaps of GaN and AlN are 3.15 and 5.61 eV, against a measured 3.43 (Liu et al., MRS Proceedings) and 6.02 (Physical Review B 82, 075208, 2010). So these values are this method's, and aren't known to be a real contact's.", "properties": {}}, "notes": ["with one cell, the barrier is that of the arrangement found, and another search could give a different one", "on this polar face the barrier is rough, as the potential's slope in the semiconductor's middle is followed in a straight line to the face", "every interface is clean and at 0 K; the search lets the outer 3 to 4 Å of each crystal mix, which for a reactive metal can take up most or all of the contact, as that may be only 11 Å thick", "the search is short and can miss the lowest arrangement, and the barriers have no image lowering or band bending", "the k-mesh is shifted to leave out the zone's centre, so states at a band's very edge aren't sampled; a negative barrier means that the Fermi level lies in the band, and its size is rough", "VASP supplied the band edges' small steps from the k-mesh to the true extrema, and the spin–orbit shift", "in choosing the cells, any more or less N than a stoichiometric face has was priced at whichever end of the semiconductor's range of chemical potentials favours it least", "the search could add or remove outer atoms, so the element that meets the contact needn't be the one that usually ends this face"], "electron_barrier_eV": 1.72, "hole_barrier_eV": 1.43, "hse06_band_gap_eV": 3.15, "interface_energy_J_per_m2": 1.53, "interface_energy_with_no_reservoir_J_per_m2": 1.65, "values_are": "means over the cells", "cells_without_a_result": 0, "barrier_standard_error_eV": 0.27, "barrier_standard_error_is": "from the 0.27 eV by which such a contact's cells usually scatter", "chemical_potentials_against_the_elements_eV": {"Ga": -0.65, "N": -0.65, "Au": -0.47, "In": -0.23}, "cells": [{"contact_face": "(111)", "contact_strains_percent": [4.8, 4.8], "area_angstrom2": 61.6, "formula": "Au11Ga63In26N63", "electron_barrier_eV": 1.72, "hole_barrier_eV": 1.43, "interface_energy_J_per_m2": 1.53, "rough_electron_barrier_at_the_opposite_face_eV": 0.89, "k_mesh": [4, 4, 1], "largest_force_eV_per_angstrom": 0.097, "relaxation_settled": true, "thickest_mixed_layer_angstrom": 0.0, "contact_atoms": 37, "contact_atoms_over_3.6_angstrom_from_the_semiconductors": 24, "structure_from_the_learned_potential": {"lattice_angstrom": [[6.377, 5.523, 0.0], [-7.971, 2.761, 0.0], [-1.363, -0.501, 38.553]], "species": ["In", "In", "In", "Au", "Au", "In", "Ga", "Ga", "Ga", "N", "Ga", "N", "N", "N", "Ga", "N", "N", "Ga", "Ga", "N", "Ga", "Ga", "Ga", "Ga", "Ga", "Ga", "N", "N", "N", "N", "N", "N", "N", "Ga", "Ga", "Ga", "Ga", "Ga", "Ga", "Ga", "Ga", "N", "N", "N", "N", "N", "N", "N", "Ga", "Ga", "Ga", "Ga", "Ga", "Ga", "Ga", "N", "N", "N", "N", "N", "N", "N", "Ga", "Ga", "Ga", "Ga", "Ga", "Ga", "Ga", "N", "N", "N", "N", "N", "N", "N", "Ga", "Ga", "Ga", "Ga", "Ga", "Ga", "Ga", "N", "N", "N", "N", "N", "N", "N", "Ga", "Ga", "Ga", "Ga", "Ga", "Ga", "Ga", "N", "N", "N", "N", "N", "N", "N", "Ga", "Ga", "Ga", "Ga", "Ga", "Ga", "Ga", "N", "N", "N", "N", "N", "N", "N", "Ga", "Ga", "Ga", "Ga", "Ga", "Ga", "Ga", "N", "N", "N", "N", "N", "N", "N", "In", "In", "In", "In", "In", "In", "Au", "Au", "Au", "In", "In", "In", "In", "In", "In", "In", "Au", "Au", "Au", "In", "In", "In", "In", "In", "In", "Au", "Au", "Au", "In", "In", "In"], "cartesian_positions_angstrom": [[-4.318, -0.002, -13.375], [-2.573, 4.31, -13.418], [0.676, 1.1, -13.459], [0.041, 3.678, -12.788], [-4.772, 2.66, -13.31], [-1.468, -1.044, -13.102], [0.015, 5.461, -10.647], [-3.189, 5.539, -10.728], [1.535, 2.785, -10.688], [-1.58, 0.935, -10.101], [-4.775, 2.746, -10.788], [-1.567, 6.42, -10.073], [0.002, 3.681, -9.887], [-6.373, 3.684, -10.106], [6.38, 5.497, -10.721], [-3.173, 3.678, -10.108], [1.594, 6.436, -10.073], [-1.528, 2.799, -10.695], [3.205, 5.513, -10.692], [3.169, 3.658, -10.07], [-1.587, 6.435, -8.083], [0.002, 3.681, -7.971], [1.597, 6.441, -8.091], [-6.372, 3.674, -8.112], [-3.182, 3.682, -8.114], [3.181, 3.671, -8.089], [6.38, 5.518, -7.485], [-1.611, 2.75, -7.45], [3.193, 5.514, -7.491], [0.007, 5.54, -7.435], [-4.775, 2.763, -7.487], [1.607, 2.738, -7.447], [-3.191, 5.518, -7.481], [-1.59, 0.923, -8.105], [-4.777, 2.761, -5.512], [-3.186, 5.525, -5.508], [-1.603, 2.757, -5.488], [0.005, 5.539, -5.478], [0.007, 0.004, -5.506], [1.606, 2.75, -5.486], [3.194, 5.518, -5.513], [-6.37, 3.672, -4.875], [3.192, 3.682, -4.878], [-3.191, 3.687, -4.879], [-1.599, 6.451, -4.877], [-1.592, 0.914, -4.88], [0.002, 3.683, -4.883], [1.61, 6.444, -4.877], [-6.377, 3.682, -2.917], [3.188, 3.682, -2.917], [-3.188, 3.682, -2.917], [-1.594, 6.443, -2.917], [-1.594, 0.92, -2.917], [0.0, 3.682, -2.917], [1.594, 6.443, -2.917], [-4.783, 2.761, -2.277], [-3.188, 5.522, -2.277], [-1.594, 2.761, -2.277], [0.0, 5.522, -2.277], [0.0, 0.0, -2.277], [1.594, 2.761, -2.277], [3.188, 5.522, -2.277], [-4.783, 2.761, -0.32], [-3.188, 5.522, -0.32], [-1.594, 2.761, -0.32], [0.0, 5.522, -0.32], [0.0, 0.0, -0.32], [1.594, 2.761, -0.32], [3.188, 5.522, -0.32], [-6.377, 3.682, 0.32], [3.188, 3.682, 0.32], [-3.188, 3.682, 0.32], [-1.594, 6.443, 0.32], [-1.594, 0.92, 0.32], [0.0, 3.682, 0.32], [1.594, 6.443, 0.32], [-6.377, 3.682, 2.277], [3.188, 3.682, 2.277], [-3.188, 3.682, 2.277], [-1.594, 6.443, 2.277], [-1.594, 0.92, 2.277], [0.0, 3.682, 2.277], [1.594, 6.443, 2.277], [-4.783, 2.761, 2.917], [-3.188, 5.522, 2.917], [-1.594, 2.761, 2.917], [0.0, 5.522, 2.917], [0.0, 0.0, 2.917], [1.594, 2.761, 2.917], [3.188, 5.522, 2.917], [-4.784, 2.756, 4.87], [-3.189, 5.523, 4.869], [-1.599, 2.765, 4.87], [-0.001, 5.522, 4.868], [-0.002, 0.0, 4.871], [1.593, 2.762, 4.869], [3.19, 5.52, 4.868], [-6.376, 3.681, 5.493], [3.186, 3.68, 5.51], [-3.196, 3.682, 5.506], [-1.594, 6.441, 5.507], [-1.598, 0.924, 5.51], [-0.002, 3.681, 5.508], [1.595, 6.436, 5.511], [-0.004, 3.68, 7.457], [-1.6, 6.451, 7.458], [-3.205, 3.676, 7.456], [-1.593, 0.921, 7.462], [3.183, 3.676, 7.458], [1.588, 6.439, 7.459], [-6.381, 3.68, 7.45], [-4.797, 2.751, 8.107], [6.379, 5.527, 8.107], [1.587, 2.754, 8.092], [-1.604, 2.766, 8.084], [-3.189, 5.518, 8.083], [-0.01, 5.524, 8.094], [3.184, 5.521, 8.083], [-4.807, 2.768, 10.06], [-7.975, 2.765, 10.061], [-1.616, 2.751, 10.036], [-3.183, 5.525, 10.034], [-0.006, 5.518, 10.048], [1.582, 2.766, 10.043], [3.186, 5.522, 10.042], [-6.395, 3.691, 10.696], [-3.197, 3.689, 10.647], [1.588, 6.438, 10.688], [-1.587, 6.438, 10.688], [-1.611, 0.912, 10.68], [-0.03, 3.679, 10.657], [3.189, 3.686, 10.643], [-3.316, 3.636, 12.863], [-1.619, 6.484, 12.904], [1.581, 6.401, 12.896], [-1.493, 0.98, 12.896], [-0.035, 3.655, 12.866], [3.24, 3.575, 12.843], [1.698, -0.836, 15.014], [3.206, 5.378, 14.983], [-1.716, 4.392, 15.097], [1.602, 1.069, 12.952], [-3.634, 2.451, 15.91], [-2.463, 6.915, 16.017], [1.0, 3.772, 15.799], [-6.414, 3.216, 17.509], [3.106, 5.193, 17.861], [-1.588, 4.238, 17.901], [1.085, 3.162, 18.505], [-3.77, 2.424, 18.722], [-2.155, 6.983, 18.776], [0.499, 6.117, 19.515], [-4.293, 5.12, 19.451], [-1.059, 1.43, 19.377], [1.028, 3.286, 21.313], [-3.687, 2.273, 21.506], [-2.077, 6.843, 21.558], [0.52, 6.038, 22.422], [-4.124, 5.03, 22.33], [-1.072, 1.337, 22.234], [-6.365, 3.392, 22.823], [3.15, 5.042, 22.84], [-1.491, 4.051, 23.097]]}, "structure_relaxed_in_r2scan": {"lattice_angstrom": [[6.377, 5.523, 0.0], [-7.971, 2.761, 0.0], [-1.534, -0.215, 38.733]], "species": ["In", "In", "In", "Au", "Au", "In", "Ga", "Ga", "Ga", "N", "Ga", "N", "N", "N", "Ga", "N", "N", "Ga", "Ga", "N", "Ga", "Ga", "Ga", "Ga", "Ga", "Ga", "N", "N", "N", "N", "N", "N", "N", "Ga", "Ga", "Ga", "Ga", "Ga", "Ga", "Ga", "Ga", "N", "N", "N", "N", "N", "N", "N", "Ga", "Ga", "Ga", "Ga", "Ga", "Ga", "Ga", "N", "N", "N", "N", "N", "N", "N", "Ga", "Ga", "Ga", "Ga", "Ga", "Ga", "Ga", "N", "N", "N", "N", "N", "N", "N", "Ga", "Ga", "Ga", "Ga", "Ga", "Ga", "Ga", "N", "N", "N", "N", "N", "N", "N", "Ga", "Ga", "Ga", "Ga", "Ga", "Ga", "Ga", "N", "N", "N", "N", "N", "N", "N", "Ga", "Ga", "Ga", "Ga", "Ga", "Ga", "Ga", "N", "N", "N", "N", "N", "N", "N", "Ga", "Ga", "Ga", "Ga", "Ga", "Ga", "Ga", "N", "N", "N", "N", "N", "N", "N", "In", "In", "In", "In", "In", "In", "Au", "Au", "Au", "In", "In", "In", "In", "In", "In", "In", "Au", "Au", "Au", "In", "In", "In", "In", "In", "In", "Au", "Au", "Au", "In", "In", "In"], "cartesian_positions_angstrom": [[-4.415, 0.047, -13.435], [-2.592, 4.418, -13.538], [0.686, 1.168, -13.53], [-0.021, 3.712, -12.781], [-4.778, 2.737, -13.227], [-1.534, -0.914, -12.995], [0.021, 5.455, -10.667], [-3.191, 5.542, -10.747], [1.518, 2.777, -10.747], [-1.597, 0.951, -10.087], [-4.784, 2.734, -10.748], [-1.562, 6.427, -10.072], [-0.004, 3.675, -9.89], [-6.386, 3.681, -10.098], [6.368, 5.508, -10.748], [-3.181, 3.689, -10.103], [1.603, 6.417, -10.057], [-1.544, 2.804, -10.728], [3.201, 5.508, -10.742], [3.157, 3.654, -10.084], [-1.582, 6.441, -8.102], [-0.002, 3.68, -7.991], [1.598, 6.434, -8.098], [-6.381, 3.684, -8.126], [-3.184, 3.686, -8.126], [3.176, 3.67, -8.116], [6.374, 5.526, -7.482], [-1.616, 2.755, -7.438], [3.195, 5.513, -7.476], [0.004, 5.538, -7.429], [-4.782, 2.764, -7.488], [1.606, 2.745, -7.437], [-3.186, 5.525, -7.484], [-1.597, 0.932, -8.114], [-4.782, 2.763, -5.522], [-3.188, 5.523, -5.518], [-1.607, 2.757, -5.491], [0.002, 5.532, -5.485], [-0.001, 0.001, -5.517], [1.603, 2.752, -5.491], [3.192, 5.518, -5.514], [-6.376, 3.672, -4.873], [3.193, 3.682, -4.873], [-3.196, 3.687, -4.873], [-1.599, 6.447, -4.873], [-1.594, 0.916, -4.873], [-0.0, 3.68, -4.873], [1.604, 6.448, -4.874], [-6.377, 3.682, -2.917], [3.188, 3.682, -2.917], [-3.188, 3.682, -2.917], [-1.594, 6.443, -2.917], [-1.594, 0.92, -2.917], [0.0, 3.682, -2.917], [1.594, 6.443, -2.917], [-4.783, 2.761, -2.277], [-3.188, 5.522, -2.277], [-1.594, 2.761, -2.277], [0.0, 5.522, -2.277], [0.0, 0.0, -2.277], [1.594, 2.761, -2.277], [3.188, 5.522, -2.277], [-4.783, 2.761, -0.32], [-3.188, 5.522, -0.32], [-1.594, 2.761, -0.32], [0.0, 5.522, -0.32], [0.0, 0.0, -0.32], [1.594, 2.761, -0.32], [3.188, 5.522, -0.32], [-6.377, 3.682, 0.32], [3.188, 3.682, 0.32], [-3.188, 3.682, 0.32], [-1.594, 6.443, 0.32], [-1.594, 0.92, 0.32], [0.0, 3.682, 0.32], [1.594, 6.443, 0.32], [-6.377, 3.682, 2.277], [3.188, 3.682, 2.277], [-3.188, 3.682, 2.277], [-1.594, 6.443, 2.277], [-1.594, 0.92, 2.277], [0.0, 3.682, 2.277], [1.594, 6.443, 2.277], [-4.783, 2.761, 2.917], [-3.188, 5.522, 2.917], [-1.594, 2.761, 2.917], [0.0, 5.522, 2.917], [0.0, 0.0, 2.917], [1.594, 2.761, 2.917], [3.188, 5.522, 2.917], [-4.782, 2.761, 4.875], [-3.188, 5.522, 4.875], [-1.594, 2.76, 4.875], [0.001, 5.522, 4.874], [0.0, -0.0, 4.874], [1.595, 2.761, 4.875], [3.189, 5.522, 4.874], [-6.377, 3.681, 5.503], [3.189, 3.682, 5.502], [-3.188, 3.682, 5.503], [-1.593, 6.443, 5.502], [-1.593, 0.919, 5.503], [0.0, 3.682, 5.502], [1.595, 6.443, 5.503], [0.0, 3.681, 7.46], [-1.591, 6.444, 7.461], [-3.187, 3.681, 7.464], [-1.593, 0.918, 7.463], [3.191, 3.684, 7.462], [1.597, 6.442, 7.462], [-6.378, 3.679, 7.462], [-4.783, 2.76, 8.087], [6.377, 5.52, 8.095], [1.596, 2.76, 8.083], [-1.592, 2.758, 8.086], [-3.185, 5.524, 8.085], [0.003, 5.522, 8.089], [3.189, 5.522, 8.094], [-4.782, 2.763, 10.048], [-7.972, 2.762, 10.061], [-1.594, 2.754, 10.048], [-3.181, 5.529, 10.045], [0.006, 5.522, 10.051], [1.598, 2.76, 10.04], [3.195, 5.525, 10.061], [-6.376, 3.679, 10.668], [-3.18, 3.688, 10.646], [1.599, 6.447, 10.676], [-1.582, 6.439, 10.679], [-1.595, 0.919, 10.685], [-0.001, 3.679, 10.661], [3.19, 3.683, 10.662], [-3.317, 3.632, 12.849], [-1.621, 6.429, 12.907], [1.571, 6.401, 12.891], [-1.511, 0.985, 12.925], [0.071, 3.688, 12.87], [3.244, 3.557, 12.877], [1.688, -0.69, 15.004], [3.266, 5.387, 14.966], [-1.704, 4.277, 15.019], [1.561, 1.06, 12.88], [-3.661, 2.468, 15.915], [-2.395, 6.922, 15.982], [0.91, 4.245, 15.944], [-6.424, 3.228, 17.562], [3.217, 5.168, 17.836], [-1.648, 4.172, 17.853], [1.066, 3.227, 18.581], [-3.748, 2.348, 18.723], [-2.159, 6.913, 18.775], [0.504, 6.082, 19.552], [-4.332, 5.082, 19.508], [-1.02, 1.401, 19.496], [1.078, 3.22, 21.393], [-3.69, 2.217, 21.484], [-2.135, 6.806, 21.55], [0.518, 5.958, 22.436], [-4.236, 4.997, 22.354], [-1.045, 1.408, 22.342], [-6.372, 3.258, 22.909], [3.189, 5.043, 22.974], [-1.584, 4.096, 23.155]]}}], "notes_on_the_results": {"notes": ["the search could add or remove atoms at the chemical potentials given, as if from a reservoir, and the interface energy includes what that gained; had the two crystals been their only source, with pure elements left over, the same cells would give 1.65 J/m², or less if those elements reacted in turn"]}, "run_times": ["structure search with the learned potential PET-MAD (163 atoms): 427 s on 16 vCPUs (Intel Xeon).", "r²SCAN relaxation in our DFT code (163 atoms): 250 s on 16 vCPUs (AMD EPYC).", "r²SCAN single point in our DFT code (163 atoms): 596 s on 16 vCPUs (AMD EPYC)."]}